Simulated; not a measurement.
{"material": "amorphous Si₈₀Zn₂₀ oxide", "family": "silicate glasses and oxynitrides", "design": {"base": "Si", "second": "Zn", "second_percent": 20, "third": null, "third_percent": 0, "fourth": null, "fourth_percent": 0, "nitrogen": 0}, "nominal_atomic_percent": {"O": 64.29, "Si": 28.57, "Zn": 7.14}, "method": "One cell of this glass, which learned potentials quenched from the melt and DFT then relaxed. One cell's values scatter about the glass's. Springs kept the hot anions from pairing. So fast a quench leaves more disorder than a real glass has, and the composition may really crystallise or unmix. VASP then calculated the cells in r²SCAN+rVV10 at one k-point, without spin. A cell counts as relaxed if no force is over 0.15 eV/Å. A learned potential proposes how the ions follow a strain or a field, and directions in which it slides are pinned. That can leave one cell's modulus a fifth too high. The moduli are Voigt's averages, an upper bound. Neighbours are counted within 1.32 times the cation's usual distance to its three nearest anions, and their means are over the cations. The mean bond length averages each kind of bond's median. The formation energy is from the elements' crystals and molecules, whose runs had their own cutoff and k-meshes, with no correction. The electrons' responses are plain r²SCAN's. The spectrum is of independent electrons on a finer mesh, with the empty bands raised by HSE06's shift. Tauc's line is fitted where α is 30,000 to 200,000 per cm, and no gap is given where it ends well below the cells' lowest transitions. The index is at 633 nm, from ε∞ in a finite field, with that spectrum's dispersion.", "check_against_measurements": {"summary": "Against measurements on dense films and bulk glasses of oxides and oxynitrides, this method's mean error, and its root-mean-square error in a change, were: density 1% low and 5% (45 cases); Young's modulus 18% low and 21% (29 cases); index 1% high and 3% (34 cases); dielectric constant κ 3% low and 37% (76 cases); Tauc gap 13% low and 23% (31 cases, and 1 with no value). Over amorphous materials of all sorts, they were 1% high and 2% for 50 bond lengths, and 1% high and 13% for 53 coordination numbers. No formation energy or thermal conductivity was compared.", "properties": {"density": {"bar": "met", "least_change_taken_as_resolved": "12%"}, "Young's modulus": {"bar": "missed, with an error in a change of 21% (23% among films), against a bar of 11% and 64% for predicting no change", "least_change_taken_as_resolved": "26%"}, "refractive index": {"bar": "missed, with an error in a change of 4.1% among films, against a bar of 3.5% and 19% for predicting no change", "least_change_taken_as_resolved": "7%"}, "dielectric constant κ": {"bar": "missed, with an error in a change of 37% (45% among films), against a bar of 15% and 90% for predicting no change", "least_change_taken_as_resolved": "57%"}, "Tauc gap": {"bar": "missed, with an error in a change of 23%, against a bar of 9% and 39% for predicting no change", "least_change_taken_as_resolved": "26%"}, "mean bond length": {"bar": "missed, with an error in a change of 2.7% among films, against a bar of 2% and 22% for predicting no change", "least_change_taken_as_resolved": "4%"}, "mean coordination number": {"bar": "missed, with an error in a change of 13% (15% among films), against a bar of 10% and 69% for predicting no change", "least_change_taken_as_resolved": "17%"}}}, "atoms_in_the_cell": {"O": 63, "Si": 28, "Zn": 7}, "density_g_per_cm3": 2.5, "youngs_modulus_gpa": 50.786, "mean_coordination": 3.829, "mean_bond_length_angstrom": 1.666, "formation_energy_ev_per_atom": -2.716, "static_dielectric_constant": 4.597, "refractive_index": 1.497, "tauc_gap_ev": 5.559, "bulk_modulus_gpa": 30.676, "shear_modulus_gpa": 20.745, "electronic_dielectric_constant": 2.213, "hse06_gap_between_levels_at_gamma_ev": 4.678, "failures": [], "structure_from_the_learned_potential": {"cubic_cell_side_angstrom": 11.477, "positions_angstrom": {"O": [[8.817, 11.242, 11.359], [2.814, 8.546, 0.663], [7.403, 8.306, 3.243], [6.87, 9.976, 10.163], [5.462, 0.399, 9.111], [4.628, 9.701, 2.292], [7.292, 3.815, 1.705], [2.744, 3.859, 10.656], [5.904, 5.906, 1.314], [0.34, 1.67, 4.337], [1.68, 2.549, 2.26], [8.645, 1.122, 8.224], [5.529, 5.142, 7.471], [5.168, 8.021, 7.595], [7.649, 4.161, 6.039], [5.233, 2.937, 6.006], [2.972, 11.07, 7.045], [2.042, 1.117, 9.083], [9.669, 1.299, 5.84], [0.772, 7.68, 1.986], [0.193, 7.745, 10.116], [11.443, 10.23, 9.119], [4.372, 10.472, 11.159], [0.661, 6.181, 5.68], [2.43, 10.732, 4.502], [3.425, 4.931, 5.604], [8.671, 10.475, 6.777], [8.222, 2.236, 10.568], [4.613, 9.603, 5.57], [2.0, 5.996, 0.456], [0.592, 1.374, 7.033], [3.201, 6.793, 2.665], [6.777, 6.498, 10.224], [9.906, 8.522, 2.497], [2.056, 6.063, 9.276], [6.347, 2.049, 3.635], [0.42, 10.148, 2.925], [6.362, 0.65, 0.109], [8.468, 6.379, 1.718], [8.104, 8.768, 0.71], [7.199, 5.337, 3.738], [0.874, 7.847, 7.631], [9.41, 9.157, 9.963], [9.436, 3.628, 8.69], [2.967, 7.592, 6.1], [2.759, 2.604, 4.682], [8.681, 3.169, 3.821], [0.587, 3.347, 8.776], [9.725, 5.362, 4.776], [4.303, 6.017, 10.631], [5.354, 8.167, 0.257], [4.605, 0.627, 5.124], [10.998, 3.995, 6.535], [0.617, 4.19, 4.095], [2.84, 2.879, 7.291], [0.011, 10.895, 5.54], [8.228, 1.474, 1.748], [5.2, 7.275, 4.872], [7.084, 1.047, 5.998], [6.909, 3.033, 8.277], [11.003, 5.746, 8.54], [11.235, 9.613, 0.408], [0.851, 8.617, 5.033]], "Si": [[8.473, 0.578, 6.683], [3.489, 3.412, 5.884], [7.224, 5.405, 2.087], [7.911, 1.082, 0.205], [11.232, 1.015, 5.659], [8.426, 7.993, 2.108], [11.231, 4.948, 5.226], [4.288, 9.251, 0.809], [2.252, 7.247, 1.492], [3.643, 10.869, 5.56], [8.281, 2.524, 8.977], [5.648, 6.642, 11.337], [10.831, 4.195, 8.141], [11.325, 8.984, 1.94], [5.871, 1.588, 5.106], [4.566, 8.054, 6.148], [8.228, 9.764, 10.984], [1.387, 2.785, 3.791], [0.944, 10.105, 4.443], [7.623, 2.602, 2.727], [0.696, 6.817, 8.89], [2.797, 5.469, 10.613], [5.71, 11.102, 10.483], [8.322, 4.559, 4.616], [1.539, 2.269, 8.069], [11.052, 9.2, 10.351], [1.376, 7.549, 6.102], [6.389, 3.939, 7.036]], "Zn": [[3.79, 0.595, 8.574], [9.666, 10.104, 8.223], [5.897, 6.637, 8.582], [1.322, 10.964, 8.027], [5.576, 8.558, 3.418], [2.192, 3.25, 0.741], [3.773, 6.117, 4.247]]}}, "structure_relaxed_by_dft": {"cubic_cell_side_angstrom": 11.436, "positions_angstrom": {"O": [[8.787, 11.175, 11.324], [2.79, 8.502, 0.621], [7.35, 8.297, 3.236], [6.845, 9.921, 10.101], [5.466, 0.416, 9.057], [4.569, 9.689, 2.272], [7.276, 3.797, 1.7], [2.776, 3.824, 10.572], [5.873, 5.88, 1.316], [0.346, 1.653, 4.313], [1.693, 2.558, 2.235], [8.607, 1.1, 8.203], [5.497, 5.141, 7.475], [5.191, 8.029, 7.568], [7.624, 4.155, 6.045], [5.212, 2.947, 5.993], [2.97, 11.013, 7.024], [2.034, 1.092, 9.067], [9.626, 1.292, 5.822], [0.766, 7.643, 1.969], [0.218, 7.721, 10.095], [11.383, 10.195, 9.07], [4.346, 10.421, 11.076], [0.681, 6.152, 5.669], [2.42, 10.702, 4.478], [3.398, 4.937, 5.611], [8.607, 10.414, 6.732], [8.193, 2.215, 10.547], [4.618, 9.576, 5.512], [2.014, 5.941, 0.444], [0.593, 1.387, 7.008], [3.213, 6.785, 2.642], [6.797, 6.49, 10.207], [9.867, 8.493, 2.499], [2.06, 6.038, 9.221], [6.31, 2.064, 3.62], [0.408, 10.126, 2.915], [6.336, 0.619, 0.115], [8.441, 6.351, 1.738], [8.068, 8.708, 0.704], [7.153, 5.307, 3.739], [0.873, 7.835, 7.606], [9.376, 9.098, 9.921], [9.391, 3.611, 8.665], [2.975, 7.586, 6.092], [2.749, 2.609, 4.672], [8.657, 3.158, 3.826], [0.584, 3.34, 8.766], [9.687, 5.366, 4.762], [4.309, 6.011, 10.568], [5.34, 8.143, 0.272], [4.57, 0.648, 5.112], [10.955, 3.976, 6.512], [0.606, 4.177, 4.069], [2.848, 2.857, 7.288], [0.018, 10.851, 5.547], [8.206, 1.449, 1.76], [5.195, 7.237, 4.852], [7.047, 1.059, 5.982], [6.867, 3.014, 8.265], [10.953, 5.735, 8.513], [11.194, 9.59, 0.411], [0.857, 8.578, 4.998]], "Si": [[8.431, 0.563, 6.658], [3.471, 3.414, 5.881], [7.191, 5.382, 2.091], [7.887, 1.056, 0.217], [11.19, 1.017, 5.644], [8.388, 7.966, 2.117], [11.192, 4.935, 5.209], [4.254, 9.225, 0.786], [2.242, 7.209, 1.468], [3.631, 10.832, 5.534], [8.243, 2.502, 8.955], [5.648, 6.624, 11.3], [10.786, 4.178, 8.12], [11.283, 8.955, 1.934], [5.841, 1.598, 5.091], [4.578, 8.036, 6.122], [8.194, 9.701, 10.937], [1.384, 2.776, 3.767], [0.935, 10.074, 4.431], [7.606, 2.587, 2.726], [0.693, 6.798, 8.857], [2.812, 5.439, 10.545], [5.692, 11.055, 10.42], [8.29, 4.548, 4.619], [1.536, 2.258, 8.066], [11.018, 9.172, 10.312], [1.383, 7.526, 6.083], [6.357, 3.936, 7.035]], "Zn": [[3.785, 0.614, 8.532], [9.595, 10.031, 8.181], [5.889, 6.643, 8.574], [1.302, 10.907, 7.975], [5.521, 8.551, 3.405], [2.207, 3.233, 0.707], [3.742, 6.1, 4.237]]}}, "run_times": ["melt and quench on the learned potential PET-MAD-S 1.6 (with VASP's single points, to correct its pressure), 6 runs (98 to 101 atoms): 7,512 to 8,126 s each on 4 vCPUs (AMD EPYC).", "r²SCAN+rVV10 relaxation in VASP, 6 runs (98 to 101 atoms): 575 to 4,090 s each on 16 vCPUs (AMD EPYC, Intel Xeon).", "r²SCAN response to a field in VASP, 4 runs (98 to 101 atoms): 1,590 to 2,271 s each on 16 vCPUs (AMD EPYC).", "r²SCAN response to a field in VASP (again, by damped steps, as the Born charges had missed their sum rule), 4 runs (98 to 101 atoms): 1,680 to 2,824 s each on 16 vCPUs (AMD EPYC, Intel Xeon).", "r²SCAN+rVV10 force constants in VASP, 4 runs (98 to 101 atoms): 867 to 1,365 s each on 16 vCPUs (AMD EPYC, Intel Xeon).", "r²SCAN+rVV10 elastic constants in VASP, 6 runs (98 to 101 atoms): 1,898 to 3,241 s each on 16 vCPUs (AMD EPYC, Intel Xeon).", "HSE06 levels in VASP, 4 runs (98 to 101 atoms): 171 to 245 s each on 16 vCPUs (AMD EPYC, Intel Xeon).", "r²SCAN optical spectrum in VASP, 4 runs (98 to 101 atoms): 456 to 879 s each on 16 vCPUs (AMD EPYC, Intel Xeon)."]}